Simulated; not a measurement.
{"material": "amorphous Si₆₁Mg₃₉ oxynitride with 26% N", "family": "silicate glasses and oxynitrides", "design": {"base": "Si", "second": "Mg", "second_percent": 39, "third": null, "third_percent": 0, "fourth": null, "fourth_percent": 0, "nitrogen": 26}, "nominal_atomic_percent": {"Mg": 16.08, "N": 15.28, "O": 43.48, "Si": 25.16}, "method": "One cell of this glass, which learned potentials quenched from the melt and DFT then relaxed. One cell's values scatter about the glass's. Springs kept the hot anions from pairing. So fast a quench leaves more disorder than a real glass has, and the composition may really crystallise or unmix. VASP then calculated the cells in r²SCAN+rVV10 at one k-point, without spin. A cell counts as relaxed if no force is over 0.15 eV/Å. A learned potential proposes how the ions follow a strain or a field, and directions in which it slides are pinned. That can leave one cell's modulus a fifth too high. The moduli are Voigt's averages, an upper bound. Neighbours are counted within 1.32 times the cation's usual distance to its three nearest anions, and their means are over the cations. The mean bond length averages each kind of bond's median. The formation energy is from the elements' crystals and molecules, whose runs had their own cutoff and k-meshes, with no correction. The electrons' responses are plain r²SCAN's. The spectrum is of independent electrons on a finer mesh, with the empty bands raised by HSE06's shift. Tauc's line is fitted where α is 30,000 to 200,000 per cm, and no gap is given where it ends well below the cells' lowest transitions. The index is at 633 nm, from ε∞ in a finite field, with that spectrum's dispersion.", "check_against_measurements": {"summary": "Against measurements on dense films and bulk glasses of oxides and oxynitrides, this method's mean error, and its root-mean-square error in a change, were: density 1% low and 5% (45 cases); Young's modulus 18% low and 21% (29 cases); index 1% high and 3% (34 cases); dielectric constant κ 3% low and 37% (76 cases); Tauc gap 13% low and 23% (31 cases, and 1 with no value). Over amorphous materials of all sorts, they were 1% high and 2% for 50 bond lengths, and 1% high and 13% for 53 coordination numbers. No formation energy or thermal conductivity was compared.", "properties": {"density": {"bar": "met", "least_change_taken_as_resolved": "12%"}, "Young's modulus": {"bar": "missed, with an error in a change of 21% (23% among films), against a bar of 11% and 64% for predicting no change", "least_change_taken_as_resolved": "26%"}, "refractive index": {"bar": "missed, with an error in a change of 4.1% among films, against a bar of 3.5% and 19% for predicting no change", "least_change_taken_as_resolved": "7%"}, "dielectric constant κ": {"bar": "missed, with an error in a change of 37% (45% among films), against a bar of 15% and 90% for predicting no change", "least_change_taken_as_resolved": "45%"}, "Tauc gap": {"bar": "missed, with an error in a change of 23%, against a bar of 9% and 39% for predicting no change", "least_change_taken_as_resolved": "26%"}, "mean bond length": {"bar": "missed, with an error in a change of 2.7% among films, against a bar of 2% and 22% for predicting no change", "least_change_taken_as_resolved": "4%"}, "mean coordination number": {"bar": "missed, with an error in a change of 13% (15% among films), against a bar of 10% and 69% for predicting no change", "least_change_taken_as_resolved": "17%"}}}, "atoms_in_the_cell": {"Mg": 16, "N": 14, "O": 43, "Si": 24}, "density_g_per_cm3": 2.918, "youngs_modulus_gpa": 134.59, "mean_coordination": 4.325, "mean_bond_length_angstrom": 1.836, "formation_energy_ev_per_atom": -2.491, "static_dielectric_constant": 8.166, "refractive_index": 1.712, "tauc_gap_ev": 5.218, "bulk_modulus_gpa": 105.446, "shear_modulus_gpa": 52.277, "electronic_dielectric_constant": 2.878, "hse06_gap_between_levels_at_gamma_ev": 4.352, "failures": [], "structure_from_the_learned_potential": {"cubic_cell_side_angstrom": 10.373, "positions_angstrom": {"Mg": [[2.37, 5.573, 2.422], [0.577, 1.403, 9.415], [3.441, 2.518, 0.228], [10.359, 3.942, 3.533], [2.305, 9.275, 4.843], [10.019, 0.477, 4.502], [6.5, 4.369, 9.269], [10.305, 4.282, 7.574], [5.133, 0.882, 4.834], [8.0, 8.649, 6.485], [5.418, 2.62, 2.19], [5.197, 3.946, 4.877], [9.205, 6.198, 5.731], [4.581, 7.696, 3.8], [9.108, 9.612, 1.1], [3.696, 5.646, 10.147]], "N": [[9.262, 2.649, 4.633], [3.405, 2.003, 4.755], [9.75, 1.261, 0.828], [9.749, 8.197, 10.065], [4.738, 7.323, 9.669], [0.845, 9.994, 8.56], [2.393, 8.642, 0.2], [1.097, 1.871, 3.084], [2.025, 4.331, 4.004], [6.714, 2.542, 4.945], [3.727, 4.389, 6.439], [6.23, 8.371, 7.433], [1.079, 5.641, 6.452], [5.744, 2.985, 7.914]], "O": [[3.088, 8.857, 3.069], [9.471, 9.948, 6.311], [0.495, 3.342, 9.212], [7.737, 2.647, 2.302], [9.963, 6.06, 3.876], [5.048, 6.215, 5.074], [3.403, 7.015, 6.989], [1.741, 5.094, 0.577], [8.248, 0.386, 3.615], [3.45, 3.002, 2.123], [5.577, 4.279, 3.076], [1.196, 7.28, 2.259], [8.136, 2.012, 7.15], [6.895, 6.359, 2.444], [9.11, 7.258, 7.453], [6.869, 0.621, 8.865], [5.313, 1.915, 0.36], [5.535, 4.874, 0.539], [9.773, 5.511, 9.365], [0.389, 8.796, 4.18], [5.403, 0.774, 2.914], [9.766, 3.994, 1.221], [1.969, 1.356, 0.425], [1.454, 7.21, 8.687], [4.056, 9.643, 8.472], [4.759, 9.58, 0.796], [7.718, 2.697, 10.2], [6.242, 8.706, 2.921], [4.177, 6.36, 2.242], [5.647, 5.757, 7.753], [0.816, 9.818, 1.868], [8.896, 8.07, 2.486], [7.428, 6.63, 9.345], [5.782, 0.5, 6.655], [8.59, 4.482, 6.516], [3.246, 1.874, 7.491], [1.449, 0.461, 5.939], [7.818, 7.525, 4.81], [1.344, 3.077, 6.304], [4.207, 9.329, 5.614], [1.38, 8.421, 6.434], [3.539, 3.906, 9.175], [7.144, 0.108, 0.987]], "Si": [[0.96, 8.576, 9.509], [8.158, 3.05, 5.861], [2.07, 4.482, 5.706], [10.288, 7.542, 3.308], [4.098, 3.276, 7.794], [2.025, 8.691, 1.852], [9.049, 7.015, 9.077], [6.709, 1.324, 10.274], [6.025, 7.19, 8.605], [6.608, 1.602, 7.568], [0.367, 4.541, 10.31], [4.978, 9.434, 7.102], [4.006, 8.797, 9.917], [2.403, 1.808, 6.098], [1.777, 7.001, 7.133], [7.495, 7.625, 3.243], [8.827, 2.624, 1.062], [7.918, 1.945, 3.808], [4.524, 5.94, 6.553], [5.565, 5.487, 2.04], [5.835, 9.976, 1.922], [2.536, 2.714, 3.435], [0.907, 1.104, 1.624], [0.542, 9.767, 6.969]]}}, "structure_relaxed_by_dft": {"cubic_cell_side_angstrom": 10.348, "positions_angstrom": {"Mg": [[2.374, 5.552, 2.41], [0.589, 1.397, 9.384], [3.428, 2.512, 0.225], [10.312, 3.97, 3.525], [2.298, 9.274, 4.833], [10.003, 0.477, 4.473], [6.485, 4.357, 9.244], [10.278, 4.263, 7.556], [5.113, 0.881, 4.814], [7.979, 8.635, 6.477], [5.411, 2.637, 2.159], [5.18, 3.926, 4.884], [9.181, 6.196, 5.734], [4.562, 7.7, 3.816], [9.085, 9.595, 1.106], [3.686, 5.631, 10.129]], "N": [[9.24, 2.634, 4.604], [3.393, 2.005, 4.749], [9.727, 1.268, 0.818], [9.728, 8.169, 10.064], [4.727, 7.304, 9.653], [0.834, 9.963, 8.543], [2.388, 8.627, 0.204], [1.097, 1.85, 3.082], [2.012, 4.324, 3.992], [6.699, 2.519, 4.931], [3.712, 4.38, 6.428], [6.208, 8.333, 7.408], [1.068, 5.636, 6.436], [5.736, 2.967, 7.883]], "O": [[3.077, 8.848, 3.068], [9.436, 9.932, 6.277], [0.507, 3.331, 9.19], [7.699, 2.64, 2.281], [9.927, 6.039, 3.874], [5.048, 6.204, 5.062], [3.394, 7.0, 6.964], [1.748, 5.087, 0.574], [8.238, 0.37, 3.573], [3.441, 3.01, 2.114], [5.568, 4.272, 3.092], [1.195, 7.254, 2.258], [8.135, 2.004, 7.133], [6.9, 6.339, 2.436], [9.096, 7.26, 7.444], [6.866, 0.601, 8.83], [5.294, 1.899, 0.345], [5.522, 4.844, 0.552], [9.751, 5.492, 9.33], [0.397, 8.774, 4.173], [5.402, 0.794, 2.903], [9.742, 3.994, 1.218], [1.97, 1.338, 0.421], [1.455, 7.188, 8.679], [4.041, 9.627, 8.448], [4.747, 9.556, 0.802], [7.696, 2.694, 10.156], [6.22, 8.685, 2.924], [4.171, 6.356, 2.25], [5.63, 5.728, 7.749], [0.793, 9.787, 1.854], [8.877, 8.055, 2.481], [7.414, 6.605, 9.327], [5.774, 0.487, 6.626], [8.572, 4.473, 6.499], [3.232, 1.869, 7.483], [1.439, 0.463, 5.93], [7.807, 7.515, 4.81], [1.329, 3.071, 6.291], [4.197, 9.301, 5.586], [1.377, 8.406, 6.42], [3.538, 3.9, 9.159], [7.13, 0.1, 0.978]], "Si": [[0.954, 8.554, 9.501], [8.145, 3.038, 5.837], [2.057, 4.478, 5.689], [10.262, 7.52, 3.302], [4.091, 3.269, 7.778], [2.015, 8.671, 1.849], [9.027, 7.002, 9.068], [6.691, 1.311, 10.236], [6.01, 7.168, 8.594], [6.604, 1.588, 7.536], [0.373, 4.536, 10.283], [4.964, 9.402, 7.082], [3.993, 8.775, 9.897], [2.393, 1.805, 6.089], [1.771, 6.989, 7.124], [7.48, 7.611, 3.242], [8.799, 2.625, 1.049], [7.894, 1.928, 3.787], [4.519, 5.926, 6.542], [5.556, 5.476, 2.049], [5.823, 9.958, 1.92], [2.525, 2.708, 3.424], [0.901, 1.096, 1.615], [0.524, 9.742, 6.952]]}}, "run_times": ["melt and quench on the learned potential PET-MAD-S 1.6 (with VASP's single points, to correct its pressure), 6 runs (97 to 104 atoms): 6,625 to 10,714 s each on 4 vCPUs (AMD EPYC).", "r²SCAN+rVV10 relaxation in VASP, 6 runs (97 to 104 atoms): 228 to 1,828 s each on 16 vCPUs (AMD EPYC).", "r²SCAN response to a field in VASP, 4 runs (97 to 104 atoms): 619 to 1,552 s each on 16 vCPUs (AMD EPYC, Intel Xeon).", "r²SCAN+rVV10 force constants in VASP, 4 runs (97 to 104 atoms): 424 to 794 s each on 16 vCPUs (AMD EPYC).", "r²SCAN+rVV10 elastic constants in VASP, 6 runs (97 to 104 atoms): 650 to 1,126 s each on 16 vCPUs (AMD EPYC).", "HSE06 levels in VASP, 4 runs (97 to 104 atoms): 90 to 148 s each on 16 vCPUs (AMD EPYC).", "r²SCAN optical spectrum in VASP, 4 runs (97 to 104 atoms): 338 to 742 s each on 16 vCPUs (AMD EPYC, Intel Xeon)."]}